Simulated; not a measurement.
{"formula": "Mg4Pd2Ga3", "space_group": "C2/m", "property": "Bader charges", "method": {"name": "r²SCAN, with Bader's analysis of the density", "program": "our DFT code", "known_error": "In our tests on over 100 crystals, our DFT code's and VASP's mean charges of an element differed by 0.01 e in the median, and by about 0.3 e at most, in perchlorates, where our DFT code's match a calculation with all the electrons."}, "notes": ["Sites are numbered by element in the order of the structure's list, and are given only where an element's atoms differ by 0.05 e or more.", "A Bader charge is not an oxidation state: in a salt it's usually smaller, and in an alloy it also counts how the atoms share the space.", "Our own script averages the atoms' charges, and gives any maximum of the density on a bond between two like atoms of a non-metal or metalloid to those atoms.", "Electrons between the atoms, as in an electride, count as an atom's unless the density has a maximum there."], "values": {"mean_charges_e": {"Mg": 1.53, "Pd": -1.89, "Ga": -0.77}, "charges_of_unlike_sites_e": {"Ga1": -0.08, "Ga2": -1.12}, "mean_basin_volumes_Å3": {"Mg": 6.7, "Pd": 28.5, "Ga": 25.4}}, "structure": {"cell": {"a": 13.689, "b": 4.288, "c": 5.52, "beta": 98.71}, "sites": [["Mg", "4i", 0.2154, 0, 0.1874], ["Mg", "4i", 0.4113, 0, 0.6237], ["Pd", "4i", 0.4053, 0, 0.1065], ["Ga", "2a", 0, 0, 0], ["Ga", "4i", 0.1454, 0, 0.6745]], "relaxed_in": "r²SCAN", "starting_structure": "a calculated one from the Alexandria database"}, "ground_state": {"method": "r²SCAN", "program": "our DFT code", "energy_above_hull_meV_per_atom": 21, "magnetic_order": "none"}, "run_times": {"this_property": ["Our DFT code, r²SCAN single point with Bader charges (9 atoms, 576 k-points): 15 s on 16 vCPUs (AMD EPYC)."]}}